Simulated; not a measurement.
{"formula": "LiFe(AsO4)(OH)", "space_group": "P-1", "property": "altermagnetism and spin splitting", "method": {"name": "r²SCAN+U (U = 2.5 eV on Fe)", "program": "dft", "known_error": "Its classing of a given order agreed with a second analysis for all 137 antiferromagnets in our tests, so it is as sure as the calculated order and structure."}, "notes": ["The remaining notes are on the crystal's structure and ground state.", "In our tests on oxides, the gap in r²SCAN with a U missed measured ones by 0.5 eV on average, and was about as often too wide as too narrow.", "r²SCAN+U can choose the wrong magnetic order, or give one to a crystal that really has none."], "structure": {"cell": {"a": 5.272, "b": 5.504, "c": 7.42, "alpha": 110.63, "beta": 105.22, "gamma": 98.15}, "sites": [["Li", "2i", 0.0682, 0.4422, 0.8199], ["Fe", "1a", 0, 0, 0], ["Fe", "1h", 0.5, 0.5, 0.5], ["H", "2i", 0.0084, 0.2757, 0.3527], ["As", "2i", 0.4501, 0.1346, 0.7672], ["O", "2i", 0.1242, 0.3153, 0.2781], ["O", "2i", 0.2084, 0.7647, 0.1124], ["O", "2i", 0.3023, 0.1752, 0.9477], ["O", "2i", 0.3383, 0.8164, 0.589], ["O", "2i", 0.3399, 0.3489, 0.6674]], "relaxed_in": "r²SCAN+U (U = 2.5 eV on Fe)", "starting_structure": "a measured one from the Crystallography Open Database"}, "values": {"is_altermagnet": false, "largest_spin_moment_within_a_sphere_μB": 4.06}, "ground_state": {"method": "r²SCAN+U", "program": "dft", "energy_above_hull_meV_per_atom": 0, "magnetic_order": "antiferromagnetic"}, "notes_on_the_results": {"notes": ["In the calculated order, spins are opposed in all of the Fe1–Fe2 pairs at 3.73 Å and in all of the Fe1–Fe1 pairs at 5.27 Å. An element's sites are numbered as they come in the structure. The real crystal's pattern can be another.", "It isn't an altermagnet, since a translation takes one spin's atoms to the other's, which makes the two spins' bands the same at every k-point. None of the orders that were searched is one."]}}